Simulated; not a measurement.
{"material": "A free film of polar orthorhombic (Pca2₁) HfO2 with (101) faces, 8 layers of cations thick, at its crystal's own lattice, with 1 × (O replaced by 2 F) on each face of the cell", "series": ["A free film of polar orthorhombic (Pca2₁) HfO2 with (101) faces, 8 layers of cations thick, at its crystal's own lattice, with both faces ended alike. What changes is the ending.", "A free film of HfO2 with faces that come from the fluorite cube's {110}, 8 layers of cations thick, at its crystal's own lattice, with 1 × (O replaced by 2 F) on each face of the cell. What changes is the phase and its face.", "A free film of a compound in the phase polar orthorhombic (Pca2₁) with (101) faces, 8 layers of cations thick, at its crystal's own lattice, with 1 × (O replaced by 2 F) on each face of the cell. What changes is the compound.", "A free film of polar orthorhombic (Pca2₁) HfO2 with (101) faces, 8 layers of cations thick, at its crystal's own lattice, with n × (O replaced by 2 F) on each face of the cell. What changes is the number n."], "method": "Plane-wave PAW DFT in VASP 6.6.1, with static nuclei and a 600 eV cutoff, on a neutral periodic film of Hf16O30F4 with 14 Å of vacuum and a dipole correction. It was cut from the crystal's r²SCAN+rVV10 structure (indexed on a cell of 5.225, 5.015 and 5.038 Å at 90.0°, 90.0° and 90.0°), with a face of 5.015 × 7.258 Å at 90.0°. Energies are on a 2×1 k-mesh that is shifted off Γ. Levels are on a 2×2 one with Γ, which can miss a band's edge, and so are HSE06's energies, as differences from r²SCAN+rVV10's. One-shot HSE06 is HSE06's energy and levels on r²SCAN+rVV10's orbitals, without self-consistency. There is no vibrational energy, substrate or electrode. The learned potential PET-MAD, with an electrostatic term of ours, relaxed 1154 arrangements of a face on 2 cuts of the crystal, with the inside held, and then 71 whole films. It also relaxed 3 starts made from the forms that like films take at another thickness or strain, in a smaller cell or in a like compound. With steps from PET-MAD, r²SCAN+rVV10 relaxed 3 structures, and this is the lowest that keeps the phase. The others ended -0.23 and -1.03 eV from it. No larger cell was searched, and no other phase unless this film or a like one fell into it. Every atom was free, with no symmetry. The other functionals' values are single points on that structure and on its crystal's. By our own marks, a film keeps its phase if at most a twentieth of its middle layers' bonds break, as few are new, and as vectors they lie within 0.35 Å of the crystal's on average. A bond that moves by over 1.2 Å counts as broken.", "known_errors": ["We have no measured energy for this sort of ending.", "The crystals' ionisation energies in HSE06, one-shot or self-consistent, against 9 from photoemission on oxides and GaN: 7% off on average (our mark is 10%), and 3 are too large in size; the changes between them are 71% off (mark 50%), and 24 of 27 go the right way. This missed our marks.", "A search with twice the effort, from another seed, found a lower form, by over 0.02 J/m², in 3 of 34 films with an ending or moved ions that keep their phase. The largest gain was 0.09 J/m², or 8% of their mean surface energy.", "The records give the forms so found, but a film with no such start may have missed as much.", "In PBEsol, Quantum ESPRESSO's energies for each area differ from VASP's by 1.1% on average, in 82 of our bare films.", "On average over the 348 of our bare HfO2 films that had both, one-shot HSE06 differs from self-consistent HSE06 by 0.3% in the energy for each area, +0.05 eV (+0.6%) in the ionisation energy and +0.13 eV (+2.5%) in the gap.", "Another code, our DFT code, with its own PAW files, puts the polar, antipolar and tetragonal crystals' r²SCAN+rVV10 energies over the monoclinic's within 2.1 meV per cation of VASP's, and within 3.5%."], "doubts": ["Some of these results are doubtful; see the notes after them."], "thickness_at_the_crystal's_density_nm": 1.45, "r²SCAN+rVV10_phase": "Of the 81 bonds that its middle has as cut, it has broken 1, and it has made 1 new. As vectors they lie 0.23 Å from the crystal's. The coordination there is 6.5. So it keeps its phase. It is only metastable, as another film that was found lies 1.03 eV a cell (64 meV per cation) lower in r²SCAN+rVV10, at the same lattice. Of the 81 bonds that that one's middle has as cut, it has broken 6, and it has made 6 new. As vectors they lie 0.63 Å from the crystal's. The coordination there is 6.8. So it has left its phase, as it was cut. Of the compound's crystals that we calculated, each turned and strained to fit, the nearest to its middle is polar orthorhombic (Pca2₁), with the atoms a root-mean-square 0.08 Å off, and the next is rhombohedral (R3), at 0.29 Å. So it may be the same phase turned or shifted.", "energies": {"about": "The film's energy over that of its crystal and the gases, for the area of its two faces, so it's their mean. The cell takes up 4 HF and gives off 2 H2O, as free molecules at 0 K.", "excess_energy_J_per_m2": {"r²SCAN+rVV10": 0.865, "r²SCAN": 0.611, "PBEsol": 0.598, "LDA": 0.751, "one-shot HSE06": 0.503, "HSE06": 0.496, "spread_as_percent_of_the_main_value": 43}, "the_compound's_usual_phase": "monoclinic (P2₁/c)", "the_film's_energy_over_that_phase's_crystal_and_the_gases_meV_per_cation": {"r²SCAN+rVV10": 290.3, "r²SCAN": 235.2, "PBEsol": 229.8, "LDA": 262.0, "one-shot HSE06": 214.8, "HSE06": 213.2}, "its_own_crystal's_part_of_that_meV_per_cation": {"r²SCAN+rVV10": 44.8, "r²SCAN": 61.7, "PBEsol": 60.0, "LDA": 48.6, "one-shot HSE06": 71.9, "HSE06": 72.4}, "coverage": "2.75 × (O replaced by 2 F) per nm²", "energy_of_the_change_from_the_bare_film_eV": {"for": "each (O replaced by 2 F)", "r²SCAN+rVV10": -3.419, "r²SCAN": -3.379, "PBEsol": -3.116, "LDA": -3.304, "one-shot HSE06": -3.244, "HSE06": -3.243, "methods_agree_on_the_sign": "yes"}}, "r²SCAN+rVV10_stress": {"about": "The film's stress beyond its crystal's, as the mean of its two faces. It's positive where a face would shrink, and x is along the cell's first axis.", "excess_stress_N_per_m": {"xx": -2.77, "yy": 1.74, "xy": 0.64}}, "r²SCAN+rVV10_polarisation": {"the_crystal's_bound_charge_by_formal_charges": "0.91 e on each face of the cell (40 μC/cm²), positive on the bottom", "cations'_mean_shift_against_the_anions_along_x_y_and_the_normal_A": {"in_the_crystal": [0.0, -0.199, -0.207], "in_the_film's_middle": [-0.009, -0.146, -0.063]}, "about_that_shift": "The film's is the crystal's, plus the mean change in each middle cation's offset from the centre of the 8 anions that are its nearest in the unstrained crystal.", "that_shift_in_the_middle_along_the_crystal's_as_percent_of_it": 51}, "levels_eV": {"the_top's_vacuum_over_the_bottom's": {"r²SCAN+rVV10": 2.34, "r²SCAN": 2.35, "PBEsol": 2.14, "LDA": 2.12, "HSE06": 2.47}, "about_the_edges": "Against the vacuum beside each face. The film's own edges are its last filled and first empty levels, wherever in the film they lie. The crystal's edges are those of the bulk, placed by the mean potential at the middle layers' cations, so they leave out surface states and confinement.", "the_film's_own_edges": {"r²SCAN+rVV10": {"top": {"ionisation_energy": 8.72, "electron_affinity": 5.35}, "bottom": {"ionisation_energy": 6.37, "electron_affinity": 3.0}, "gap": 3.37}, "one-shot HSE06": {"top": {"ionisation_energy": 9.48, "electron_affinity": 4.84}, "bottom": {"ionisation_energy": 7.13, "electron_affinity": 2.49}, "gap": 4.64}, "HSE06": {"top": {"ionisation_energy": 9.55, "electron_affinity": 5.13}, "bottom": {"ionisation_energy": 7.08, "electron_affinity": 2.65}, "gap": 4.42}}, "the_crystal's_edges": {"r²SCAN+rVV10": {"top": {"ionisation_energy": 9.79, "electron_affinity": 4.87}, "bottom": {"ionisation_energy": 7.44, "electron_affinity": 2.53}, "gap": 4.91}, "one-shot HSE06": {"top": {"ionisation_energy": 10.54, "electron_affinity": 4.39}, "bottom": {"ionisation_energy": 8.19, "electron_affinity": 2.04}, "gap": 6.15}, "HSE06": {"top": {"ionisation_energy": 10.67, "electron_affinity": 4.61}, "bottom": {"ionisation_energy": 8.2, "electron_affinity": 2.14}, "gap": 6.06}}, "change_in_the_crystal's_ionisation_energy_from_the_bare_film_as_the_faces'_mean": {"r²SCAN+rVV10": 1.84, "one-shot HSE06": 1.84, "HSE06": 1.94, "methods_agree_on_the_sign": "yes"}}, "r²SCAN+rVV10_structure": {"about": "Coordinations are Hoppe's effective ones, with their weighted bond lengths. An anion's charge is Bader's, with its hydrogens'. A face's anions are those down to 1.2 Å under its outer layer of cations.", "space_group_within_0.05_A": "P1", "its_cut_leaves_two_like_faces": false, "the_crystal": {"coordination": 6.8, "bond_A": 2.131, "bader_charge_e": 2.66, "anions": ["4 O on 3 cations at 2.10 Å, -1.32 e", "4 O on 4 cations at 2.17 Å, -1.34 e"]}, "layers_of_cations_from_the_top": {"coordination": [5.4, 6.2, 6.5, 6.4, 6.5, 6.7, 6.4, 5.7], "bond_A": [2.058, 2.107, 2.122, 2.116, 2.118, 2.124, 2.108, 2.066], "bader_charge_e": [2.67, 2.65, 2.67, 2.66, 2.66, 2.66, 2.65, 2.65]}, "spacings_between_them_A": [1.671, 1.924, 1.828, 1.858, 1.803, 1.919, 1.522], "their_changes_from_the_crystal's_percent": [-7.8, 6.1, 0.8, 2.4, -0.6, 5.8, -16.0], "each_face's_anions_and_any_foreign_ones_inside": {"top": ["2 F on 1 cation at 1.90 Å, -0.69 e", "4 O on 3 cations at 2.09 Å, -1.30 e"], "bottom": ["1 F on 1 cation at 1.91 Å, -0.70 e", "1 F on 2 cations at 2.15 Å, -0.77 e", "3 O on 3 cations at 2.11 Å, -1.29 e"]}, "cell_A": [[5.015, 0.0, 0.0], [0.0, 7.258, 0.0], [0.0, 0.0, 30.4]], "fractional_positions": {"F": "0.7958 0.2343 0.7693; 0.9410 0.8547 0.7454; 0.9094 0.4135 0.2794; 0.1450 0.0638 0.2307", "O": "0.4730 0.5002 0.7129; 0.9496 0.5186 0.7007; 0.5283 0.0095 0.6989; 0.0456 0.2053 0.6722; 0.9486 0.8220 0.6487; 0.4507 0.7255 0.6461; 0.5116 0.2747 0.6416; 0.9615 0.4847 0.6062; 0.5389 0.9907 0.5893; 0.0555 0.0934 0.5851; 0.4976 0.5204 0.5775; 0.0509 0.7501 0.5479; 0.4731 0.2449 0.5279; 0.9513 0.3518 0.5225; 0.5234 0.7819 0.5205; 0.9495 0.0084 0.4866; 0.5285 0.5059 0.4677; 0.0490 0.6172 0.4619; 0.4683 0.0380 0.4610; 0.0519 0.2714 0.4258; 0.4609 0.7720 0.4083; 0.9406 0.8763 0.4013; 0.5373 0.2866 0.4011; 0.9994 0.5241 0.3571; 0.5008 0.5467 0.3490; 0.5255 0.0253 0.3466; 0.0392 0.1284 0.3393; 0.0092 0.7978 0.3010; 0.4300 0.2943 0.2917; 0.4880 0.7757 0.2857", "Hf": "0.7210 0.2716 0.7092; 0.7068 0.7420 0.7032; 0.2326 0.4799 0.6569; 0.2776 0.0064 0.6455; 0.7442 0.7367 0.5923; 0.7316 0.2691 0.5835; 0.2590 0.9987 0.5317; 0.2654 0.5288 0.5239; 0.7389 0.2532 0.4706; 0.7288 0.7891 0.4628; 0.2709 0.5108 0.4119; 0.2636 0.0447 0.4029; 0.7335 0.7796 0.3483; 0.7184 0.2943 0.3402; 0.2414 0.5567 0.2990; 0.2663 0.0173 0.2893"}}, "notes_on_the_results": {"doubts": ["By formal charges, the crystal's polarisation and any moved ions leave over 11 μC/cm² on each face. So its energy and stress include those of the field and the changed polarisation throughout it, and aren't its faces' own.", "Any faces with which it leaves its phase are passed over, so its faces needn't be those that it has at other thicknesses.", "The bare film that its change counts from is only metastable, 0.27 J/m² over one that has left the phase, in r²SCAN+rVV10.", "No barrier towards the lower film was calculated, so this one may only rest on a shoulder on the way there."]}, "run_times": ["a crystal's r²SCAN+rVV10 relaxation in VASP, with steps from PET-MAD, 6 runs (12 atoms): 264 to 519 s each on 8 vCPUs (AMD EPYC).", "a search of the faces with the learned potential PET-MAD, 6 runs (48 to 50 atoms): 215 to 490 s each on 16 vCPUs (AMD EPYC, Intel Xeon).", "a film's r²SCAN+rVV10 relaxation in VASP, with steps from PET-MAD, 8 runs (48 to 50 atoms): 435 to 2,184 s each on 16 vCPUs (AMD EPYC, Intel Xeon).", "relaxations with the learned potential PET-MAD, 8 runs (48 to 50 atoms): 35 to 105 s each on 8 vCPUs (AMD EPYC, Intel Xeon).", "a film's single points in VASP, in r²SCAN+rVV10, r²SCAN, PBEsol and the LDA, with Bader's charges by critic2, 2 runs (48 to 50 atoms): 575 to 699 s each on 16 vCPUs (AMD EPYC).", "a film's one-shot HSE06 single point in VASP, after one in r²SCAN+rVV10, 2 runs (48 to 50 atoms): 461 to 816 s each on 16 vCPUs (AMD EPYC, Intel Xeon).", "a film's HSE06 single point in VASP, after one in r²SCAN+rVV10, 2 runs (48 to 50 atoms): 3,034 to 4,430 s each on 32 vCPUs (Intel Xeon).", "a crystal's single points in VASP, in r²SCAN+rVV10, r²SCAN, PBEsol and the LDA, with Bader's charges by critic2, 2 runs (12 atoms): 183 to 257 s each on 8 vCPUs (AMD EPYC).", "a crystal's one-shot HSE06 single point in VASP, after one in r²SCAN+rVV10, 3 runs (12 atoms): 124 to 227 s each on 8 vCPUs (AMD EPYC).", "a crystal's HSE06 single point in VASP, after one in r²SCAN+rVV10, 3 runs (12 atoms): 583 to 751 s each on 32 vCPUs (AMD EPYC).", "a crystal's r²SCAN+rVV10 relaxation in VASP, with steps from PET-MAD, 3 runs (12 to 24 atoms): 415 to 482 s each on 16 vCPUs (AMD EPYC).", "a crystal's single points in VASP, in r²SCAN+rVV10, r²SCAN, PBEsol and the LDA, with Bader's charges by critic2 (12 atoms): 176 s on 16 vCPUs (AMD EPYC).", "a molecule's r²SCAN+rVV10 relaxation in VASP, and its single points in the other functionals, 2 runs (2 to 3 atoms): 457 to 496 s each on 16 vCPUs (AMD EPYC)."]}